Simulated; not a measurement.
{"formula": "Cd4BeS5", "space_group": "I-4", "property": "point defect", "of": {"defect": "Al on Be's site"}, "method": {"name": "r²SCAN supercell at one k-point, searched from several starting structures in PBEsol, corrected for its size, and set against HSE06's band edges", "program": "VASP 6.6.1, with our DFT code for the band edges and the permittivity, and pydefect 0.10.1 for the correction"}, "notes": ["Charges from +1 to −1 were calculated, in a supercell of 50 atoms whose images lie 10.6 Å apart. There, at one mean-value k-point, away from Γ, VASP relaxed seven defect structures with PBEsol, and then, with r²SCAN, the best at each charge that the defect held. A relaxation stops, often at its first step in the second functional, once it is predicted to gain under 4 meV more in the first or 8 meV in the second, and that gain is counted. One that runs out of steps may have up to 50 meV left. The size correction (after Kumagai and Oba) uses a static permittivity of 9.1.", "The remaining notes are on the crystal's structure and ground state.", "The gap in r²SCAN is typically 20 to 30% too narrow, by our tests."], "caution": "Some of these results are doubtful; see the notes after them.", "structure": {"cell": {"a": 8.922, "c": 5.691}, "sites": [["Cd", "8g", 0.1045, 0.2902, 0.4999], ["Be", "2a", 0, 0, 0], ["S", "2c", 0, 0.5, 0.25], ["S", "8g", 0.0837, 0.8217, 0.786]], "relaxed_in": "r²SCAN", "starting_structure": "a calculated one, made by putting other elements into a structure from the Materials Project or the Crystallography Open Database and relaxing it with the learned potential PET-OMat"}, "values": {"host_band_gap_eV": 2.6, "stable_charges": [1, 0], "transition_levels": [{"charges": "+1/0", "above_valence_band_eV": 2.56, "below_conduction_band_eV": 0.03, "kind": "shallow donor"}], "formation_energy_with_fermi_level_at_valence_band_top_eV": {"+1": -2.2, "0": 0.36}, "formation_energy_with_fermi_level_in_mid_gap_eV": -0.9, "growth_for_these_energies": {"favours_the_defect": "most", "chemical_potentials_from_elements_at_0_K_eV": {"Al": -0.82, "Be": -0.82}, "in_equilibrium_with": ["the phases into which the crystal would decompose, in its place", "elemental Cd", "solid BeS from the Materials Project", "solid CdS from the Materials Project", "solid CdAl₂S₄ from the Materials Project"]}}, "ground_state": {"method": "r²SCAN", "program": "our DFT code", "energy_above_hull_meV_per_atom": 25, "magnetic_order": "none"}, "notes_on_the_results": {"notes": ["Aligned by the mean electrostatic potential, HSE06's valence-band top lies 0.39 eV below r²SCAN's, and its conduction-band bottom 0.17 eV above r²SCAN's, whose gap is 2.04 eV with the supercell's settings. Unless it is said below, a deep level stays put while those edges move, so its depth changes by that edge's shift.", "The level (+1/0) is shallow: no deeper state of its electron was found by a search that began in PBEsol, and a hydrogen-like model with a calculated band mass of 0.2 free-electron masses binds it by roughly 0.033 eV.", "At a charge of +1, it has 4 S at 2.27 Å, where Be had 4 S at 2.14 Å.", "These energies put the crystal 25 meV per atom above its competing phases of other formulas, which is within the functional's error, so it is taken as level with them, which narrows the chemical potentials' range or fixes them.", "At a charge of −1 the extra electrons spread widely from each of the search's usual starting structures that settled in PBEsol, whose conduction band lies too low. So two distorted starting structures were relaxed again at a k-point where that band lies 0.87 eV higher. The lowest structure that kept those electrons localised gave no such state back at the usual k-point, with its atoms held. A DX centre isn't ruled out.", "With the Fermi level less than 2.20 eV above the valence-band top its energy is below zero, so it would form until it had pushed the Fermi level back.", "Only the nearest neighbours are listed, so longer bonds may be left out. HSE06 often makes so wide a gap too narrow, by a few tenths of an eV or, in the widest, by over 2 eV, so levels may lie further from one edge or both than is given, and one just inside the true gap may be missed. The edges' error also passes into the formation energies of charged states, and of those with a shallow or localised carrier."], "on_the_method": {"known_error": "Twenty donors' levels were 0.15 eV from measured ones on average, but the seven deeper than 0.1 eV were 0.4 off and the worst 1.4; formation energies were 0.5 eV off for Schottky and Frenkel pairs, nearly all in halides, and a like calculation of neutral oxygen vacancies was 0.8 eV off."}}, "run_times": {"this_property": ["Our DFT code, r²SCAN single point (10 atoms, 45 k-points): 7 s on 4 vCPUs (Intel Xeon 6975P-C).", "Our DFT code, HSE06 single point (10 atoms, 45 k-points): 35 s on 16 vCPUs (AMD EPYC).", "Our DFT code, r²SCAN single point with band energies (10 atoms, 5×5×5 k-mesh, bands at 4 k-points): 13 s on 4 vCPUs (AMD EPYC).", "Our DFT code, r²SCAN DFPT Γ-point phonons, permittivity and Born charges with their ground state (10 atoms, 81 k-points, further k-points of its own for the field's response): 49 s on 16 vCPUs (AMD EPYC).", "pydefect, finite-size charge corrections, 7 runs: 2 to 3 s each on 4 vCPUs (AMD EPYC), summing to 20 s.", "Its runs, timed or not, include those on the perfect crystal, and any on an element, but not those behind its hull of competing phases."]}}